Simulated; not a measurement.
{"formula": "Ba2HfSe2S2", "space_group": "I4/mmm", "property": "phonon spectrum", "method": {"name": "harmonic phonons by finite displacements in r²SCAN+rVV10", "program": "The DFT code for the forces and phonopy 4.13 for the interpolation, with our own scripts for the force constants and sums", "known_error": "In our tests of r²SCAN on insulators without moments, the highest optical frequency at Γ, without any longitudinal shift, was typically 1.3% from the measured one (91 crystals) and the entropy at 298 K 1.2% (62), with nine in ten within about 6 and 4%, but one soft polar mode was 30% too low."}, "notes": ["The force constants are from frozen waves at 4 distinct wavevectors, on a superlattice that is at least 9 Å across.", "The LO–TO splitting is from Born charges and ε∞ found by perturbation theory with r²SCAN.", "The optical frequencies at Γ are without the shift of the longitudinal modes.", "On a superlattice under 10 Å across the displacements may be off by 5% or more, since it has few of the long waves on which they rest.", "The sums over the modes are given whether or not the crystal survives to each temperature, and leave out anharmonicity and thermal expansion.", "An instability between the calculated wavevectors could be missed, as could a weak one to a uniform strain.", "The Debye temperature is that of a Debye spectrum with the same mean frequency, and can lie far from the usual one, which rests on the sound waves.", "The dispersion's lines are in the reciprocal axes of the conventional cell, and run from Γ up to the wave that doubles the primitive cell. A point with * is interpolated, which is least sure for the lowest branches, and can make a real mode imaginary. At ζ = 0 the longitudinal modes have their shift for that direction. On a superlattice under 10 Å across, a low mode with * can be off by half or more, as one was in our test of HfVGe.", "Wavevectors q are in the reciprocal axes of the conventional cell.", "The values leave out spin–orbit coupling.", "The remaining notes are on the crystal's structure and ground state.", "With spin–orbit coupling a gap in r²SCAN+rVV10 is usually too narrow, so it needn't be nearer the real one than the gap without."], "caution": "The crystal's structure or ground state is in some doubt; see the notes after the results.", "structure": {"cell": {"a": 4.939, "c": 16.352}, "sites": [["Ba", "4e", 0, 0, 0.3611], ["Hf", "2a", 0, 0, 0], ["Se", "4e", 0, 0, 0.1644], ["S", "4c", 0, 0.5, 0]], "relaxed_in": "r²SCAN+rVV10", "starting_structure": "a calculated one from the Alexandria database"}, "values": {"has_imaginary_modes": false, "highest_frequency_cm-1": 460, "optical_frequencies_at_gamma_cm-1": [62, 62, 69, 69, 75, 75, 94, 94, 101, 107, 124, 124, 141, 148, 192, 202, 355, 355], "highest_longitudinal_frequency_at_gamma_cm-1": 413, "frequencies_at_zone_boundary_cm-1": {"q = (0, 0, 1)": [26, 26, 57, 57, 68, 70, 70, 80, 80, 81, 90, 90, 93, 124, 124, 147, 199, 210, 212, 355, 355], "q = (1/2, 1/2, 0)": [44, 53, 64, 66, 66, 68, 73, 77, 85, 88, 93, 103, 169, 171, 175, 176, 180, 180, 227, 348, 460], "q = (1/2, 0, 1/2)": [48, 58, 61, 63, 64, 76, 80, 80, 93, 95, 100, 107, 150, 156, 171, 175, 182, 185, 199, 353, 435]}, "dispersion_cm-1": {"(ζ, 0, 0)": {"ζ = 0": [0, 0, 0, 62, 62, 69, 70, 75, 89, 94, 94, 101, 107, 124, 141, 148, 185, 192, 202, 355, 413], "ζ = 1/4*": [31, 36, 63, 63, 64, 68, 77, 80, 89, 94, 103, 108, 127, 144, 149, 161, 186, 189, 197, 354, 426], "ζ = 1/2*": [48, 58, 61, 63, 64, 74, 80, 82, 92, 93, 104, 107, 152, 153, 171, 175, 181, 188, 199, 353, 435], "ζ = 3/4*": [43, 48, 59, 68, 68, 71, 79, 81, 87, 91, 92, 93, 125, 148, 151, 153, 191, 196, 197, 354, 408], "ζ = 1": [26, 26, 57, 57, 68, 70, 70, 80, 80, 81, 90, 90, 93, 124, 124, 147, 199, 210, 212, 355, 355]}, "(ζ, ζ, 0)": {"ζ = 0": [0, 0, 0, 62, 62, 69, 70, 75, 89, 94, 94, 101, 107, 124, 141, 148, 185, 192, 202, 355, 413], "ζ = 1/8*": [22, 35, 46, 61, 65, 76, 78, 89, 89, 90, 102, 105, 109, 124, 145, 154, 188, 192, 199, 354, 422], "ζ = 1/4*": [39, 56, 65, 67, 70, 80, 80, 82, 85, 103, 108, 112, 130, 138, 152, 164, 181, 193, 210, 352, 439], "ζ = 3/8*": [52, 64, 64, 68, 71, 72, 74, 76, 86, 90, 96, 106, 161, 166, 168, 173, 173, 184, 223, 349, 454], "ζ = 1/2": [44, 53, 64, 66, 66, 68, 73, 77, 85, 88, 93, 103, 169, 171, 175, 176, 180, 180, 227, 348, 460]}, "(0, 0, ζ)": {"ζ = 0": [0, 0, 0, 62, 62, 69, 69, 75, 75, 94, 94, 102, 107, 124, 124, 148, 192, 201, 226, 355, 355], "ζ = 1/4*": [10, 10, 22, 61, 61, 69, 69, 76, 76, 94, 94, 95, 109, 124, 124, 148, 193, 201, 225, 355, 355], "ζ = 1/2*": [18, 18, 44, 60, 60, 70, 70, 77, 77, 86, 93, 93, 108, 124, 124, 147, 195, 203, 222, 355, 355], "ζ = 3/4*": [24, 24, 58, 58, 62, 70, 70, 79, 79, 80, 91, 91, 100, 124, 124, 147, 198, 206, 217, 355, 355], "ζ = 1": [26, 26, 57, 57, 68, 70, 70, 80, 80, 81, 90, 90, 93, 124, 124, 147, 199, 210, 212, 355, 355]}}, "density_of_states": {"bin_width_cm-1": 25, "percent_of_modes": [0, 5, 22, 23, 8, 5, 12, 11, 4, 0, 0, 0, 0, 1, 4, 0, 1, 3, 1]}, "mean_frequency_cm-1": 137, "mean_frequency_by_element_cm-1": {"Ba": 77, "Hf": 118, "Se": 113, "S": 231}, "debye_temperature_of_the_mean_frequency_K": 264, "widest_gap_cm-1": 121, "branch_groups": [{"branches": 19, "range_cm-1": [0, 227], "kinetic_energy_percent": {"Ba": 32, "Se": 31, "S": 21, "Hf": 16}}, {"branches": 2, "range_cm-1": [348, 460], "kinetic_energy_percent": {"S": 96}}], "zero_point_energy_meV_per_atom": 25.6, "vibrational_free_energy_meV_per_atom": {"50 K": 24, "100 K": 18, "200 K": -7, "298 K": -44, "600 K": -201, "1000 K": -468}, "vibrational_entropy_J_per_K_mol_atoms": {"50 K": 6.6, "100 K": 17.0, "200 K": 31.3, "298 K": 40.6, "600 K": 57.6, "1000 K": 70.2}, "isochoric_heat_capacity_J_per_K_mol_atoms": {"50 K": 11.3, "100 K": 18.3, "200 K": 22.5, "298 K": 23.7, "600 K": 24.6, "1000 K": 24.8}, "isochoric_specific_heat_at_298_K_J_per_g_K": 0.246, "mean_on_site_force_constant_N_per_m": {"Ba": 54, "Hf": 185, "Se": 72, "S": 128}, "rms_displacement_along_one_axis_at_298_K_Å": {"Ba": 0.109, "Hf": 0.083, "Se": 0.112, "S": 0.108}, "rms_displacement_along_one_axis_at_0_K_Å": {"Ba": 0.042, "Hf": 0.032, "Se": 0.048, "S": 0.056}, "rms_displacement_by_axis_at_298_K_Å": {"Ba": {"c": 0.095, "perpendicular to c": 0.115}, "Hf": {"c": 0.1, "perpendicular to c": 0.073}, "Se": {"c": 0.082, "perpendicular to c": 0.124}, "S": {"c": 0.122, "perpendicular to c": 0.1}}}, "ground_state": {"method": "r²SCAN+rVV10", "program": "dft", "energy_above_hull_meV_per_atom": 0, "magnetic_order": "none"}, "notes_on_the_results": {"notes": ["The zone's boundary is listed only where a wave doubles the cell. The softest mode there has 39% of its kinetic energy on Ba, 35% on Hf, 16% on Se and 11% on S, and moves the atoms mostly perpendicular to c.", "The remaining notes are on the crystal's structure and ground state.", "At its size, the gap in r²SCAN+rVV10 is typically 20 to 40% too narrow, by our tests, and can be under half the real one."]}, "run_times": {"this_property": ["r²SCAN+rVV10 single point (7 atoms, 288 k-points): 16 s on 4 vCPUs (AMD EPYC).", "r²SCAN+rVV10 single point, 24 runs: from 16 s (7 atoms, 288 k-points) to 30 s (14 atoms, 144 k-points) on 16 vCPUs (AMD EPYC), summing to 9.4 min.", "r²SCAN DFPT permittivity and Born charges with their ground state (7 atoms, 147 k-points, further k-points of its own for the field's response): 23 s on 16 vCPUs (AMD EPYC).", "phonopy, phonon spectrum and thermal properties from given force constants (7 atoms): 2 s on 4 vCPUs (Intel Xeon).", "phonopy, phonon density of states from given force constants (7 atoms): 2 s on 4 vCPUs (Intel Xeon).", "phonopy, phonon dispersion from given force constants (7 atoms): 1 s on 4 vCPUs (Intel Xeon).", "Together these used 2.6 vCPU-hours."]}}